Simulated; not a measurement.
{"formula": "RbNaPdSb2", "space_group": "Cmcm", "property": "relaxed structure and formation energy", "method": {"name": "r²SCAN+rVV10", "program": "dft"}, "notes": ["The values with spin–orbit coupling rest on a further run, with no atom moved. All the others leave it out.", "The hull is built from a list of measured and predicted phases of these elements, in the same method. Most of those were relaxed by a learned potential and then loosely by DFT, which in a few left the potential's cell as it was.", "In our tests the cohesive energies of 22 transition metals missed by 0.4 eV per atom on average, and a compound carries its elements' errors in proportion.", "The states at the Fermi level are averaged over about 0.1 eV.", "Our list of phases has no other structure of this formula, so none was compared."], "structure": {"cell": {"a": 6.128, "b": 17.194, "c": 5.725}, "sites": [["Rb", "4c", 0, 0.2015, 0.25], ["Na", "4c", 0, 0.5648, 0.25], ["Pd", "4a", 0, 0, 0], ["Sb", "8g", 0.2604, 0.903, 0.25]], "relaxed_in": "r²SCAN+rVV10", "before_relaxation": {"source": "a calculated one, made by putting other elements into a structure from the Materials Project or the Crystallography Open Database and relaxing it with the learned potential PET-OMat", "space_group": "Cmcm", "cell": {"a": 6.468, "b": 17.477, "c": 5.83}, "sites": [["Rb", "4c", 0, 0.2059, 0.25], ["Na", "4c", 0, 0.5565, 0.25], ["Pd", "4a", 0, 0, 0], ["Sb", "8g", 0.2272, 0.8993, 0.25]]}}, "values": {"formation_energy_eV_per_atom": -0.497, "energy_above_hull_meV_per_atom": 48, "cohesive_energy_eV_per_atom": 2.9, "band_gap_eV": 0.0, "states_at_fermi_level_per_eV_per_atom": 0.21, "unenhanced_sommerfeld_coefficient_mJ_per_K2_per_mol_of_atoms": 0.5, "density_g_per_cm3": 5.05, "volume_Å3_per_atom": 30.16, "magnetic_order": "none", "formation_energy_with_spin_orbit_eV_per_atom": -0.496, "band_gap_with_spin_orbit_eV": 0.0, "states_at_fermi_level_with_spin_orbit_per_eV_per_atom": 0.21, "dimensions_of_bonding": 3, "is_polar": false, "nearest_neighbours_Å": {"Pd–Sb": 2.72, "Na–Sb": 3.15, "Rb–Sb": 3.74}, "neighbours": {"Rb": "6 Sb (4 at 3.74 and 2 at 3.76 Å), 2 Pd at 3.75 Å, 2 Na at 3.86 Å and 4 Rb at 4.51 Å", "Na": "6 Sb (2 at 3.15 and 4 at 3.26 Å), 4 Pd at 3.56 Å, 2 Na at 3.63 Å and 2 Rb at 3.86 Å", "Pd": "4 Sb at 2.72 Å, 2 Pd at 2.86 Å, 4 Na at 3.56 Å and 2 Rb at 3.75 Å", "Sb": "2 Pd at 2.72 Å, 2 Sb at 2.94 and 3.19 Å, 3 Na (1 at 3.15 and 2 at 3.26 Å) and 3 Rb (2 at 3.74 and 1 at 3.76 Å)"}, "lowest_mixture_of_other_formulas": [{"formula": "NaPdSb", "space_group": "Cmcm", "share_of_atoms": 0.6, "formation_energy_eV_per_atom": -0.528, "structure_is_from": "OQMD"}, {"formula": "RbSb", "space_group": "P2_1/c", "share_of_atoms": 0.4, "formation_energy_eV_per_atom": -0.569, "structure_is_from": "the Materials Project"}], "energy_above_that_mixture_meV_per_atom": 48}, "notes_on_the_results": {"notes": ["DFT reaches this structure both by itself and after a learned potential has taken the relaxation's first steps. No distortion of lower symmetry was looked for, except any that an order of spins or orbitals brings, so the crystal may be unstable against one.", "The formation energy is relative to bcc Rb, bcc Na, fcc Pd (ferromagnetic in r²SCAN+rVV10, unlike the real metal; the moments lower that metal by about 10 meV per Pd atom) and rhombohedral Sb.", "No moments survive from a start with parallel spins.", "It has no gap, as the valence and conduction bands overlap, by at least 0.43 eV.", "With spin–orbit coupling it has no gap, as the valence and conduction bands overlap by at least 0.38 eV. Without it there is none, as they overlap by at least 0.43 eV. The two overlaps come from different k-points, so a change in them needn't all be the coupling's."], "on_the_method": {"known_error": "On compounds with a large volume per atom in our tests, it missed measured formation enthalpies by 0.06 eV per atom and volumes by 1.7% on average. Its competing phases and elements may have used any of our builds. Put on one zero, their energies agreed within 0.13 meV per atom in nine of ten, but about one magnetic run in fifty ended in another state."}}, "run_times": {"relaxation_and_ground_state": ["The learned potential PET-MAD, first guess at the structure, which DFT may not use (10 atoms): 9 s on 4 vCPUs (AMD EPYC).", "r²SCAN+rVV10 single point, 5 runs (10 atoms): from 14 s (120 k-points, light settings) to 48 s (288 k-points) on 4 vCPUs (Intel Xeon), summing to 2.5 min.", "r²SCAN+rVV10 relaxation, 2 runs (10 atoms): 29 s (48 k-points, 10 steps) and 30 s (144 k-points, 5 steps) on 4 vCPUs.", "r²SCAN+rVV10 single point with band energies, 4 runs (10 atoms, 160 k-points): from 16 s (bands at 22 k-points) to 83 s (bands at 148 k-points) on 4 vCPUs, summing to 3.2 min.", "r²SCAN+rVV10 single point with density of states (10 atoms, 75 k-points, 600-point k-mesh for the density of states): 44 s on 4 vCPUs (Intel Xeon 6975P-C).", "r²SCAN+rVV10+SOC single point with density of states (10 atoms, 75 k-points, 600-point k-mesh for the density of states): 20 s on 16 vCPUs (AMD EPYC).", "r²SCAN+rVV10+SOC single point with band energies (10 atoms, 75 k-points, bands at 14 k-points): 57 s on 4 vCPUs (Intel Xeon Platinum 8488C).", "Together these used 40 vCPU-minutes."]}}